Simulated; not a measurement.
{"material": "amorphous SiO₂/largely crystalline HfO₂ with an oxide layer of 50% Ca and 50% Nb, at 3.6×10¹⁴ cations/cm²", "family": "thinner and thicker dipole layers between amorphous silica and largely crystalline hafnia", "design": {"dopant": "Ca", "codopant": "Nb", "share": 50, "cations": 4}, "added_cations_1e14_per_cm2": {"Ca": 1.81, "Nb": 1.81}, "method": "Learned potentials made this structure. NEP89 quenched the two films, and PET-MAD relaxed them, and then, with every mass set to 25 u, melted the middle of the stack at 5000 K, held it at 3200 K for 4.5 ps, cooled it to 1400 K in 9 ps and then to 100 K, and relaxed it. r²SCAN at 500 eV (PAW, Γ point, dipole correction) then relaxed it for up to 12 steps, towards 0.12 eV/Å. Atoms tagged 0 stayed where the potentials put them, and those tagged 2 moved as one body. The undoped stacks' and crystalline oxides' values were calculated beforehand in the DFT code, with the same PAW files. A threshold shift is the vacuum step of a blank, which is the same stack with a layer of HfO₂, less this stack's. The blank's layer has as many cations as this one. What HSE06 adds to the blank is taken from a blank with eight. No cell was tested for whether bonds still join the silica to the hafnia.", "check_against_measurements": "At this dose the method failed its check. With La, Al and Y, mean shifts from the blank were 0.165 V off, where predicting no shift gives 0.166, though the three came out in the measured order. From the stack with no layer, which wasn't the check's zero, they were 0.05 V off. The measured values were interpolated or scaled from other doses, and the other elements and quantities are unchecked at this one. No measured shift was compared for Ca. No measured shift was compared for Nb.", "limits": "There is no silicon channel, gate metal or fixed charge, and the layer was put at the interface by hand. The potentials have no explicit long-range electrostatics. PET-MAD's energies favour large dipoles more than r²SCAN's do, so it probably exaggerates differences between layers. The slab's free faces can set its gap. The melt's height is fixed by an assumed volume for each oxide, which the added thickness mostly repeats.", "note": "This is one small glass. Its step scatters from glass to glass by 0.6 to 1.2 V, depending on the layer, so only the mean of many is a prediction. A state's shares are as the DFT code divides it among the atoms, and another division would give other shares.", "zero_of_the_shifts": "The blank only adds HfO₂ to HfO₂, which should shift nothing, yet its vacuum step lies 0.21 ± 0.05 V from that of the stack with no layer, for an unknown cause. So the zero of these shifts is unsure by about that much, and those from the blank were mostly more negative than the measured ones.", "threshold_shift_of_all_cells_V": {"mean": -0.224, "standard_error": 0.067, "cells": 128, "mean_from_the_stack_with_no_layer": -0.011}, "r2SCAN": {"vacuum_step_hafnia_less_silica_eV": -2.135, "slab_gap_eV": 3.901, "highest_filled_state_shares": {"O": 0.96, "Si": 0.03, "Hf": 0.0, "Ca": 0.0, "Nb": 0.0}, "lowest_empty_state_shares": {"O": 0.32, "Si": 0.02, "Hf": 0.12, "Ca": 0.01, "Nb": 0.53}, "threshold_shift_V": -0.236, "largest_force_left_eV_per_angstrom": 0.092, "dopants": {"Ca": {"effective_coordination_number": 4.57, "oxygen_bond_angstrom": 2.306, "share_of_its_oxygens_on_Si": 0.5, "share_of_its_oxygens_on_Hf": 0.8}, "Nb": {"effective_coordination_number": 4.83, "oxygen_bond_angstrom": 1.928, "share_of_its_oxygens_on_Si": 0.55, "share_of_its_oxygens_on_Hf": 0.45}}, "Si_O_Si_bridges": 42, "oxygens_on_one_Si": 12, "O_O_bonds": 0}, "structure_from_the_learned_potentials": {"cell_angstrom": [10.5, 10.5, 28.0], "elements": "O O Si O Si Si Si O O O O Si O O O O O O O Si O Si O Si O Si Si O O Si O Si O O O O O Si O O Si O Si Si O O Si O O O O Si Si O O O Si O Si O O O O O O O O Si O Si Si O O O O O Hf O O Hf Hf Hf O O Hf O O O O O Hf O O Hf Hf Hf Hf O O O O O Hf O Hf O O O Hf O O O O O O O Hf Hf Hf Hf Hf O Hf Hf O O O O O O Hf O O Hf O O O Hf O O Hf O O O O O Ca Nb O Ca O O Nb O O", "tags": "10101110010010010110101010010010010000111011101000000100111001110110001011212111111121122221121212111121122121122222111111212111111121111221111111111111111", "positions_angstrom": [[3.51, 1.173, 9.847], [4.858, 1.587, 7.567], [5.016, 6.869, 9.466], [4.294, 5.002, 6.646], [0.812, 3.543, 11.542], [3.466, 1.953, 11.25], [1.115, 6.171, 12.406], [9.667, 4.363, 6.05], [8.791, 8.791, 8.193], [10.089, 9.683, 11.837], [9.619, 6.216, 7.713], [8.195, 3.984, 6.671], [4.519, 5.981, 10.752], [8.882, 0.385, 5.099], [7.023, 5.058, 6.315], [10.158, 3.45, 10.392], [2.601, 3.229, 5.834], [1.99, 10.11, 12.837], [7.553, 2.86, 10.627], [2.325, 1.642, 5.935], [2.152, 2.948, 16.344], [7.65, 1.052, 5.944], [10.383, 10.22, 17.875], [9.894, 7.629, 8.45], [5.625, 10.1, 14.706], [5.708, 5.776, 6.902], [1.197, 8.036, 6.174], [9.944, 6.117, 12.295], [0.794, 8.129, 7.771], [0.125, 5.529, 6.62], [5.897, 8.119, 9.986], [8.999, 10.402, 8.199], [2.305, 1.253, 7.538], [3.764, 4.869, 13.215], [0.942, 1.291, 5.192], [7.701, 0.554, 7.496], [5.988, 5.991, 8.49], [3.509, 1.893, 8.445], [7.445, 9.928, 11.214], [7.69, 7.437, 11.791], [4.623, 4.725, 11.832], [0.524, 9.231, 5.321], [6.575, 8.588, 11.376], [0.806, 9.051, 12.715], [6.541, 2.237, 14.152], [8.339, 3.732, 8.268], [9.726, 7.958, 15.299], [3.242, 3.494, 8.454], [4.696, 9.592, 7.011], [5.389, 7.23, 6.241], [7.774, 2.646, 5.892], [4.857, 0.524, 6.309], [4.173, 8.086, 6.918], [8.322, 5.325, 10.346], [3.883, 7.493, 8.412], [3.593, 0.827, 5.326], [8.606, 3.797, 9.866], [1.321, 5.766, 13.974], [8.903, 6.597, 11.115], [1.544, 5.079, 7.28], [6.196, 0.616, 5.411], [8.746, 1.384, 12.347], [4.133, 3.394, 11.053], [9.851, 7.4, 10.055], [0.556, 6.672, 5.553], [9.245, 0.464, 9.711], [1.581, 4.997, 11.377], [10.387, 0.167, 5.679], [2.803, 8.039, 6.058], [2.924, 4.26, 7.049], [8.891, 0.163, 11.286], [10.269, 0.291, 7.289], [5.061, 2.866, 19.624], [8.52, 1.068, 20.111], [6.151, 4.623, 21.078], [5.506, 1.072, 17.014], [1.876, 6.369, 22.054], [5.18, 6.373, 19.557], [0.667, 8.041, 18.97], [1.766, 6.411, 18.255], [6.688, 9.981, 16.382], [3.576, 1.439, 16.409], [5.341, 8.868, 12.38], [8.514, 8.121, 20.1], [9.561, 1.121, 21.832], [8.035, 1.145, 16.275], [2.588, 2.926, 20.195], [6.149, 1.122, 21.085], [8.347, 2.87, 22.179], [3.206, 8.121, 22.016], [7.039, 6.375, 20.459], [4.27, 1.0, 12.236], [10.065, 4.273, 16.18], [1.876, 9.866, 22.058], [4.18, 8.098, 20.192], [7.04, 2.872, 20.46], [3.488, 4.876, 15.18], [8.345, 6.365, 22.175], [8.26, 6.455, 18.106], [8.981, 6.639, 14.741], [0.452, 4.958, 18.547], [2.507, 6.324, 16.371], [9.563, 4.621, 21.819], [0.081, 7.572, 16.627], [6.576, 2.702, 16.105], [3.202, 1.119, 22.005], [0.125, 2.863, 21.116], [2.874, 9.884, 16.626], [7.04, 9.873, 20.463], [8.5, 4.619, 20.053], [2.682, 6.404, 20.21], [8.345, 9.867, 22.185], [0.124, 6.368, 21.119], [0.123, 9.867, 21.128], [6.149, 8.123, 21.086], [0.836, 4.616, 22.892], [4.125, 4.634, 20.162], [4.122, 1.139, 20.182], [8.918, 1.12, 18.083], [8.962, 4.441, 17.897], [9.994, 4.891, 14.392], [7.58, 2.805, 18.397], [9.561, 8.121, 21.828], [9.289, 8.273, 18.145], [3.204, 4.623, 22.004], [3.198, 8.047, 18.291], [2.696, 1.244, 18.378], [2.649, 9.862, 20.188], [6.129, 4.384, 12.294], [4.644, 3.337, 15.922], [3.832, 7.928, 16.212], [5.081, 9.89, 19.632], [0.836, 1.121, 22.901], [1.643, 3.207, 18.277], [8.456, 8.752, 16.052], [3.42, 8.499, 14.363], [0.335, 3.427, 13.097], [1.875, 2.868, 22.052], [0.835, 8.115, 22.9], [7.685, 9.825, 18.383], [1.824, 9.728, 18.307], [4.843, 6.224, 15.459], [3.072, 4.699, 18.379], [10.228, 2.571, 18.215], [7.461, 4.424, 16.416], [8.411, 4.068, 13.495], [1.194, 1.448, 13.801], [7.371, 2.921, 12.615], [3.266, 1.01, 14.564], [6.987, 6.552, 15.999], [1.476, 7.697, 12.087], [0.079, 8.776, 14.193], [4.174, 9.975, 13.488], [5.698, 8.331, 16.855], [1.864, 2.267, 11.559]]}, "structure_after_r2SCAN": {"cell_angstrom": [10.5, 10.5, 28.0], "elements": "O O Si O Si Si Si O O O O Si O O O O O O O Si O Si O Si O Si Si O O Si O Si O O O O O Si O O Si O Si Si O O Si O O O O Si Si O O O Si O Si O O O O O O O O Si O Si Si O O O O O Hf O O Hf Hf Hf O O Hf O O O O O Hf O O Hf Hf Hf Hf O O O O O Hf O Hf O O O Hf O O O O O O O Hf Hf Hf Hf Hf O Hf Hf O O O O O O Hf O O Hf O O O Hf O O Hf O O O O O Ca Nb O Ca O O Nb O O", "tags": "10101110010010010110101010010010010000111011101000000100111001110110001011212111111121122221121212111121122121122222111111212111111121111221111111111111111", "positions_angstrom": [[3.502, 1.235, 9.874], [4.858, 1.587, 7.567], [5.042, 6.918, 9.445], [4.294, 5.002, 6.646], [0.781, 3.647, 11.508], [3.434, 2.081, 11.235], [1.1, 6.26, 12.367], [9.667, 4.363, 6.05], [8.791, 8.791, 8.193], [10.054, 9.73, 11.804], [9.619, 6.216, 7.713], [8.195, 3.984, 6.671], [4.542, 6.09, 10.755], [8.882, 0.385, 5.099], [7.023, 5.058, 6.315], [10.13, 3.511, 10.37], [2.601, 3.229, 5.834], [1.983, 10.226, 12.678], [7.531, 2.891, 10.621], [2.325, 1.642, 5.935], [2.124, 3.325, 16.256], [7.65, 1.052, 5.944], [10.311, 10.547, 17.772], [9.894, 7.629, 8.45], [5.508, 10.259, 14.669], [5.708, 5.776, 6.902], [1.197, 8.036, 6.174], [9.919, 6.206, 12.296], [0.794, 8.129, 7.771], [0.125, 5.529, 6.62], [5.914, 8.19, 9.939], [8.999, 10.402, 8.199], [2.305, 1.253, 7.538], [3.765, 5.086, 13.184], [0.942, 1.291, 5.192], [7.701, 0.554, 7.496], [5.988, 5.991, 8.49], [3.509, 1.893, 8.445], [7.411, 10.014, 11.24], [7.656, 7.511, 11.765], [4.614, 4.842, 11.82], [0.524, 9.231, 5.321], [6.54, 8.669, 11.35], [0.807, 9.147, 12.653], [6.487, 2.347, 14.128], [8.339, 3.732, 8.268], [9.695, 8.171, 15.255], [3.242, 3.494, 8.454], [4.696, 9.592, 7.011], [5.389, 7.23, 6.241], [7.774, 2.646, 5.892], [4.857, 0.524, 6.309], [4.173, 8.086, 6.918], [8.285, 5.359, 10.371], [3.883, 7.493, 8.412], [3.593, 0.827, 5.326], [8.576, 3.839, 9.86], [1.325, 5.868, 13.94], [8.865, 6.653, 11.105], [1.544, 5.079, 7.28], [6.196, 0.616, 5.411], [8.767, 1.451, 12.35], [4.059, 3.536, 11.049], [9.847, 7.414, 10.053], [0.556, 6.672, 5.553], [9.222, 0.498, 9.699], [1.543, 5.1, 11.323], [10.387, 0.167, 5.679], [2.803, 8.039, 6.058], [2.924, 4.26, 7.049], [8.866, 0.229, 11.274], [10.269, 0.291, 7.289], [4.989, 3.227, 19.547], [8.445, 1.409, 20.039], [6.076, 4.982, 20.999], [5.425, 1.356, 16.892], [1.801, 6.729, 21.976], [5.102, 6.731, 19.49], [0.588, 8.408, 18.927], [1.66, 6.765, 18.176], [6.632, 10.268, 16.308], [3.5, 1.757, 16.272], [5.289, 8.964, 12.342], [8.44, 8.485, 20.029], [9.486, 1.48, 21.754], [7.969, 1.441, 16.225], [2.513, 3.267, 20.116], [6.074, 1.482, 21.007], [8.272, 3.23, 22.101], [3.131, 8.48, 21.938], [6.964, 6.734, 20.381], [4.28, 1.17, 12.23], [9.987, 4.499, 16.145], [1.801, 10.226, 21.98], [4.101, 8.456, 20.117], [6.965, 3.231, 20.382], [3.382, 5.166, 15.126], [8.27, 6.724, 22.096], [8.163, 6.783, 18.082], [8.972, 6.84, 14.704], [0.374, 5.295, 18.467], [2.43, 6.663, 16.309], [9.488, 4.98, 21.741], [0.013, 7.812, 16.618], [6.509, 2.996, 16.038], [3.127, 1.478, 21.927], [0.05, 3.222, 21.038], [2.797, 10.188, 16.558], [6.965, 10.232, 20.384], [8.424, 4.949, 19.984], [2.601, 6.759, 20.141], [8.27, 10.226, 22.107], [0.049, 6.728, 21.04], [0.048, 10.226, 21.049], [6.074, 8.482, 21.008], [0.761, 4.975, 22.814], [4.044, 4.998, 20.085], [4.045, 1.502, 20.102], [8.861, 1.449, 18.018], [8.876, 4.764, 17.84], [9.936, 5.056, 14.343], [7.506, 3.125, 18.326], [9.486, 8.48, 21.75], [9.22, 8.61, 18.088], [3.129, 4.982, 21.926], [3.122, 8.385, 18.226], [2.64, 1.595, 18.266], [2.576, 10.232, 20.111], [6.111, 4.438, 12.263], [4.593, 3.611, 15.794], [3.793, 8.223, 16.168], [5.009, 10.25, 19.556], [0.761, 1.48, 22.823], [1.585, 3.552, 18.189], [8.42, 9.013, 15.959], [3.283, 8.702, 14.314], [0.308, 3.561, 13.064], [1.8, 3.227, 21.974], [0.76, 8.474, 22.821], [7.619, 10.161, 18.307], [1.756, 10.079, 18.225], [4.763, 6.508, 15.431], [2.998, 5.058, 18.305], [10.179, 2.887, 18.187], [7.379, 4.734, 16.363], [8.377, 4.149, 13.511], [1.05, 1.507, 13.671], [7.351, 2.995, 12.602], [3.128, 1.207, 14.472], [6.914, 6.847, 15.936], [1.459, 7.782, 12.048], [0.113, 8.948, 14.163], [4.104, 10.117, 13.408], [5.666, 8.627, 16.85], [1.826, 2.368, 11.526]]}, "run_times": ["melt and quench of 2 cells with the learned potential PET-MAD, 64 runs (155 atoms): 2,238 to 5,243 s each on 4 vCPUs (AMD EPYC, Intel Xeon).", "r²SCAN relaxation, 128 runs (155 atoms): 98 to 640 s each on 16 vCPUs (AMD EPYC, Intel Xeon).", "HSE06 single point, 4 runs (155 atoms): 400 to 647 s each on 16 vCPUs (AMD EPYC)."]}